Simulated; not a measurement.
{"series": "A molecule breaks one of a surface atom's bonds (the etchant: HCl; the proton's relay: none; the surface: β-Si₃N₄(0001) with 6.0 NH₂ and 6.0 NH per nm²; the site: 1; the atom's end groups at first: F; the kind of bond: one to the solid; the earlier steps' gas: HF)", "what_changes": "the number of earlier steps on that atom, and where an atom has unlike bonds the one that breaks", "about": "These values are gathered from the members' own records, and the series may have further members that aren't given here. A pair of members is compared in the methods that have both. The methods disagree on it if two put it in opposite orders, each by more than any stated margin, and it's otherwise too close to tell if one is within that margin. Signs are counted likewise. A percentage is null where the mean size is within the margin. Agreement between methods doesn't show that they're right.", "quantities": [{"quantity": "the barrier from the lowest earlier minimum on the surface to the saddle, in eV"}, {"quantity": "the largest rise on the whole way from the reactants to the products, any desorption included, in eV"}, {"quantity": "the saddle's energy from the gas, in eV"}, {"quantity": "the adsorption energy, in eV", "methods_and_checks": [{"for": ["0, (*N)₂(*NH)SiF, bond to *N (a back bond)", "1, (*N)₂SiF₂, bond to *N (a back bond)"], "about": "Plane-wave PAW DFT on slabs in the DFT code, with no zero-point terms. A learned potential proposed the structures, r²SCAN+rVV10 converged them, and any other method is a single point on those. Where 17 saddles from the same search were set against experiments, mostly for small molecules on silicon and metals, r²SCAN+rVV10's energy from the gas was off by 0.38 eV on average (70% of their mean size), and too low in 16. Against seven measured activation energies of eliminations from silanes, halodisilanes and germanes in the gas, r²SCAN+rVV10 with zero-point terms was off by 0.18 eV on average (8%), and missed our mark on the changes between like reactions (0.28 eV off, or about 100% of their mean size). On those molecules ωB97M-V (7%) and CCSD(T) (5%) met our marks. The highest step of one atom's removal didn't predict the measured activation energies of eight whole etches of Si and SiO₂, and missed our mark. Three of those, all by halogens or their atoms, had a stage for which no path to a stable product was found, and the other five were off by 0.8 eV on average (about 80%). RPBE has no dispersion term, so can put a state that dispersion binds, as it does a large adsorbed molecule, far too high. The methods' agreement is therefore also counted without it."}, {"for": ["0, (*N)₂(*NH)SiF, bond to *NH (a back bond)", "2, (*N)SiF₃, bond to *N (a back bond)"], "about": "Plane-wave PAW DFT on slabs in the DFT code, with no zero-point terms. A learned potential proposed the structures, r²SCAN+rVV10 converged them, and any other method is a single point on those. Where 17 saddles from the same search were set against experiments, mostly for small molecules on silicon and metals, r²SCAN+rVV10's energy from the gas was off by 0.38 eV on average (70% of their mean size), and too low in 16. Against seven measured activation energies of eliminations from silanes, halodisilanes and germanes in the gas, r²SCAN+rVV10 with zero-point terms was off by 0.18 eV on average (8%), and missed our mark on the changes between like reactions (0.28 eV off, or about 100% of their mean size). On those molecules ωB97M-V (7%) and CCSD(T) (5%) met our marks. The highest step of one atom's removal didn't predict the measured activation energies of eight whole etches of Si and SiO₂, and missed our mark. Three of those, all by halogens or their atoms, had a stage for which no path to a stable product was found, and the other five were off by 0.8 eV on average (about 80%). RPBE has no dispersion term, so can put a state that dispersion binds, as it does a large adsorbed molecule, far too high. The methods' agreement is therefore also counted without it. A value “on a cluster” is a hybrid's on the slab, corrected to the named method on a cluster that is cut from it, and so isn't independent of that hybrid's."}]}, {"quantity": "the reaction energy, in eV", "methods_and_checks": [{"for": ["0, (*N)₂(*NH)SiF, bond to *N (a back bond)", "1, (*N)₂SiF₂, bond to *N (a back bond)"], "about": "Plane-wave PAW DFT on slabs in the DFT code, with no zero-point terms. A learned potential proposed the structures, r²SCAN+rVV10 converged them, and any other method is a single point on those. Where 17 saddles from the same search were set against experiments, mostly for small molecules on silicon and metals, r²SCAN+rVV10's energy from the gas was off by 0.38 eV on average (70% of their mean size), and too low in 16. Against seven measured activation energies of eliminations from silanes, halodisilanes and germanes in the gas, r²SCAN+rVV10 with zero-point terms was off by 0.18 eV on average (8%), and missed our mark on the changes between like reactions (0.28 eV off, or about 100% of their mean size). On those molecules ωB97M-V (7%) and CCSD(T) (5%) met our marks. The highest step of one atom's removal didn't predict the measured activation energies of eight whole etches of Si and SiO₂, and missed our mark. Three of those, all by halogens or their atoms, had a stage for which no path to a stable product was found, and the other five were off by 0.8 eV on average (about 80%). RPBE has no dispersion term, so can put a state that dispersion binds, as it does a large adsorbed molecule, far too high. The methods' agreement is therefore also counted without it."}, {"for": ["2, (*N)SiF₃, bond to *N (a back bond)"], "about": "Plane-wave PAW DFT on slabs in the DFT code, with no zero-point terms. A learned potential proposed the structures, r²SCAN+rVV10 converged them, and any other method is a single point on those. Where 17 saddles from the same search were set against experiments, mostly for small molecules on silicon and metals, r²SCAN+rVV10's energy from the gas was off by 0.38 eV on average (70% of their mean size), and too low in 16. Against seven measured activation energies of eliminations from silanes, halodisilanes and germanes in the gas, r²SCAN+rVV10 with zero-point terms was off by 0.18 eV on average (8%), and missed our mark on the changes between like reactions (0.28 eV off, or about 100% of their mean size). On those molecules ωB97M-V (7%) and CCSD(T) (5%) met our marks. The highest step of one atom's removal didn't predict the measured activation energies of eight whole etches of Si and SiO₂, and missed our mark. Three of those, all by halogens or their atoms, had a stage for which no path to a stable product was found, and the other five were off by 0.8 eV on average (about 80%). RPBE has no dispersion term, so can put a state that dispersion binds, as it does a large adsorbed molecule, far too high. The methods' agreement is therefore also counted without it. A value “on a cluster” is a hybrid's on the slab, corrected to the named method on a cluster that is cut from it, and so isn't independent of that hybrid's."}], "agreement": {"margin": 0.03, "all methods but RPBE and CCSD(T) on a cluster": {"on_each_pair's_order": {"agree": 3, "disagree": 0}}, "all methods": {"on_each_pair's_order": {"agree": 3, "disagree": 0}}, "HSE06-D3(BJ) against r²SCAN+rVV10": {"on_each_pair's_order": {"agree": 3, "disagree": 0}, "mean_difference": 0.07, "mean_absolute_difference_as_percent_of_the_mean_size": 15.7}, "rev-vdW-DF2 against r²SCAN+rVV10": {"on_each_pair's_order": {"agree": 3, "disagree": 0}, "mean_difference": 0.0433, "mean_absolute_difference_as_percent_of_the_mean_size": 18.7}, "ωB97M-V against r²SCAN+rVV10": {"on_each_pair's_order": {"agree": 3, "disagree": 0}, "mean_difference": 0.0433, "mean_absolute_difference_as_percent_of_the_mean_size": 9.7}, "RPBE against r²SCAN+rVV10": {"on_each_pair's_order": {"agree": 3, "disagree": 0}, "mean_difference": 0.00333, "mean_absolute_difference_as_percent_of_the_mean_size": 84.3}}}]}